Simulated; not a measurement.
{"formula": "RbTbSe2", "space_group": "R-3m", "property": "relaxed structure and ground state", "method": {"name": "optB88-vdW", "program": "VASP 6.6.1", "in_general": "The crystal is relaxed with density functional theory in VASP, a plane-wave PAW code, using optB88-vdW, a nonlocal van der Waals functional, with spin. DFT starts from a learned potential's guess (PET-MAD or PET-OMat) where that lies near the starting structure, and from the starting structure too where the guess goes far. A few collinear magnetic orders are tried wherever a moment survives, and the relaxation keeps the starting symmetry unless such an order lowers it. All this is at 0 K, for perfectly ordered crystals, without zero-point energy, spin–orbit coupling or a Hubbard U. VASP gives the energies, forces and stresses, and our own optimiser moves the atoms and the cell, with the stress corrected for the finite cutoff.", "caveats": ["Holding 4f in the core can leave false steps in formation energy against La and Lu, which keep it in the valence. We haven't measured them in optB88-vdW. A frozen 4f shell overstates the lanthanides' contraction. In our r²SCAN tests against measured cells, insulators' volumes were typically 2% too large with Pr or Nd and 1 to 2% too small with Dy to Tm, against 0.5% too large with Y, La or Lu.", "Our PAW files hold the 4f electrons of Tb in the core, as those of a trivalent ion, so its 4f moments and levels are left out unless a method treats that shell by name."]}, "notes": ["Tb is calculated as trivalent, with its 4f electrons held in the core, so their moment and levels are left out.", "Holding 4f in the core can leave false steps in formation energy against La and Lu, which keep it in the valence. We haven't measured them in optB88-vdW. A frozen 4f shell overstates the lanthanides' contraction. In our r²SCAN tests against measured cells, insulators' volumes were typically 2% too large with Pr or Nd and 1 to 2% too small with Dy to Tm, against 0.5% too large with Y, La or Lu."], "structure": {"cell": {"a": 4.23, "c": 23.759}, "sites": [["Rb", "3a", 0, 0, 0], ["Tb", "3b", 0, 0, 0.5], ["Se", "6c", 0, 0, 0.233]], "relaxed_in": "optB88-vdW", "starting_structure": "a measured one from the Crystallography Open Database", "before_relaxation": {"space_group": "R-3m", "cell": {"a": 4.22, "c": 23.631}, "sites": [["Rb", "3a", 0, 0, 0], ["Tb", "3b", 0, 0, 0.5], ["Se", "6c", 0, 0, 0.2327]]}}, "values": {"volume_Å3_per_atom": 30.68, "density_g_per_cm3": 5.44, "formation_energy_eV_per_atom": -1.847, "band_gap_eV": 1.87, "least_direct_gap_eV": 2.56, "magnetic_order_without_4f_moments": "none"}, "measured": ["Measured at 153 K: a = 4.220 Å and c = 23.631 Å (Deng et al., Inorganic Chemistry, 2002; COD 4318775). The relaxed volume is 1.0% larger. In the measured cell, the relaxed fractional coordinates put every atom within 0.01 Å of its measured place."], "notes_on_the_results": {"notes": ["Relaxed RbTbSe₂: space group R-3m, 4 atoms in the primitive cell, 30.68 Å³ per atom, 5.44 g/cm³", "Neighbours: Rb has 6 Se at 3.41 Å [RbSe₆ octahedron, angles 77 to 103°]. Tb has 6 Se at 2.91 Å [TbSe₆ octahedron, angles 87 to 93°]. Se has 3 Tb at 2.91 Å and 3 Rb at 3.41 Å.", "Formation energy: −1.847 eV per atom, from bcc Rb (space group Im-3m), hcp Tb (space group P6_3/mmc) and trigonal Se (space group P3_121).", "Magnetism: no moments survive from a start with parallel spins. Tb's 4f moment is left out, since its 4f electrons are held in the core.", "Band gap (optB88-vdW): 1.87 eV, indirect, from Γ to the zone-boundary point k = (0, 0.5, 1). The least direct gap is 2.56 eV, at the zone-boundary point k = (0, 0.5, 1). Here k is in the reciprocal axes of the conventional cell."]}, "run_times": {"this_calculation": ["VASP, optB88-vdW single point, 2 runs (4 atoms): 19 s (49 k-points, spin-polarised, light settings) and 33 s (196 k-points) on 16 vCPUs.", "The learned potential PET-OMat, finite-difference Hessian to precondition DFT's relaxation (4 atoms): 10 s on 4 vCPUs (Intel Xeon).", "VASP, optB88-vdW relaxation (4 atoms, 49 k-points, 3 steps): 35 s on 16 vCPUs (AMD EPYC).", "VASP, optB88-vdW single point with band energies (4 atoms, 100 k-points, bands at 59 k-points): 46 s on 16 vCPUs (AMD EPYC).", "Together these used 36 vCPU-minutes."]}}